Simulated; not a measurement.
{"kind": "a ferroelectric domain wall's energy and its barrier to moving", "material": "ZrO₂", "phase": "the polar orthorhombic phase (Pca2₁), with its long axis a, its polar and spacer layers of oxygen stacked along b, and its polar axis c. Its non-polar parent is taken as the cubic fluorite", "condition": "a bulk crystal strained across its polar axis, by 0% along a and +3% along b, with c relaxed, as in a film", "wall": "180° wall on (010), with the tetragonal pattern kept and the polar layers in register", "domains": "B is A under the operation (−a,b,−c) about a cation's site of the cubic fluorite. The tetragonal pattern is the oxygen columns' alternating shift along a.", "route": "As the wall moves, each oxygen stays within its own tetrahedron of cations.", "method": "Plane-wave PAW DFT at 0 K, with no applied field and no zero-point energy, in our DFT code, whose builds are named with the runs below. The main method is r²SCAN+rVV10, on whose forces the structures were relaxed. The periodic cell has 132 sites and two walls, and is 57 Å long. Its first two vectors are the single domain's, and its third was free, under that domain's own stress, so that the energies are enthalpies. The two domains were joined at a plane and relaxed, from 1 start. The learned potential PET-MAD then relaxed 15 shaken or shifted copies of one wall, and DFT tried 1 of the other forms that it found. The step is a climbing elastic band of 7 images, on which one wall moves by 5.21 Å to its next like place, everywhere at once. PET-MAD relaxed 6 starting paths, and DFT 2 of them, with steps that the potential proposed. For those starts and steps, a rough term for long-range electric fields was added to the potential. All that was done again in r²SCAN and PBEsol, each from its own relaxed crystal. The values in LDA and HSE06 are single points on the main method's structures, stretched to each one's own lattice, which tend to agree better than separate relaxations would. At this wall the LDA can favour the form halfway through a step, where it usually has no point. So its barriers, which count from a band's ends, can lie far under its highest climbs, as they did by 21 to 69% in three alloys that are rich in Zr. Our DFT code's energies are on a 4×4×1 k-mesh through Γ, where the relaxations had it shifted, at a cutoff of 540 eV (510 in HSE06). Its search for lower electronic states was on for each of those points, which were closed shells, without spin. A real wall moves far more easily, by small nuclei and with the help of heat.", "numerical_checks": "In a few early wurtzites and PbTiO₃, VASP's wall energies and barriers on the same structures lay within 3% of these. In 19 walls a search three times as wide changed no energy by over 0.1%, and lowered no barrier by over 3.4 mJ/m² (7%). In short cells of 17 wurtzites and PbTiO₃ the RPA's wall energies lay 3 to 14% over r²SCAN's, and its barriers within 9%. In AgI, CuI and CuBr its energies were 25 to 290% higher, and its barriers up to 41%. In nine fluorites its energies lay within 3%, but for the Pbca wall's, which were about 10 mJ/m² (35 to 71%) lower, and its barriers were up to 54% higher. In longer cells GaN's values moved by under 1%, and the energy and barrier of PbTiO₃'s 90° wall by 1.5 and 11%.", "series": ["The 180° wall on (010), with the tetragonal pattern kept and the polar layers in register, moving so that each oxygen stays within its own tetrahedron of cations, in bulk ZrO₂ that is strained across its polar axis, changing the strain along b"], "lab_check": "No measured wall energy, barrier or binding energy was found for HfO₂ or ZrO₂, so these values are unchecked. Of the first twelve 180° walls calculated in Hf₀.₅Zr₀.₅O₂, the main method's lowest is the one that is locally Pbca, which is the one that has been imaged (PMC8814215). That is a weak test, since earlier calculations agree. A preprint's line scans find more La at two of HfO₂'s walls than in the domains (arXiv:2603.15041), and our mark, set beforehand, was that La paired with a vacancy binds by over 0.05 eV at more than half of the walls. It does so at four of the six that were calculated, one of them by only 0.07 eV, and the other two give no binding, since the vacancy hops. That too is weak, as it tests only a sign, and our rule for telling a hop was settled after those runs.", "wall_energy_mJ_per_m2": {"r²SCAN+rVV10": 258.0, "r²SCAN": 238.6, "PBEsol": 253.4, "LDA": 271.1, "HSE06": 243.3}, "energy_of_the_higher_form_that_the_plain_join_relaxed_to_mJ_per_m2": {"r²SCAN+rVV10": 265.9, "LDA": 301.0, "HSE06": 233.0}, "barrier_to_one_step_mJ_per_m2": {"r²SCAN+rVV10": 21.1, "r²SCAN": 14.8, "PBEsol": 21.8, "LDA": 40.4, "HSE06": 6.1}, "agreement": "The methods agree on the sign of the wall's energy, and span 12% of the largest value. The methods agree on the sign of the barrier, and span 85% of the largest value.", "frame": "The wall lies in the xy plane, with the domain A above it and B below, and a step moves it upwards, so that B grows. From the non-polar parent, A's cations are shifted against its anions towards +x, and B's towards −x, and at a 90° wall both towards +z as well. A row is a line of atoms along x.", "in_r²SCAN+rVV10": {"single_domain": {"lattice_Å": {"a": 5.271, "b": 5.212, "c": 5.033}, "tensile_stress_GPa": {"a": 2.9, "b": 10.5, "c": 0.0}, "change_of_polarisation_as_the_wall_passes_by_Berry_phases_µC_per_cm2": 97.5}, "expansion_across_the_wall_pm": 5, "offset_of_A's_cation_lattice_from_B's_along_x_and_y_pm": [-7, 0], "rows_across_the_wall": {"columns": "element, height above the wall (Å), shift along x (Å) from the middle of its four cations in the cubic parent", "rows": ["O -7.8 0.017", "O -7.8 0.018", "O -5.2 0.439", "O -5.2 0.471", "O -2.6 0.066", "O -2.6 -0.009", "O 0.0 0.001", "O 0.0 0.001", "O 2.6 -0.065", "O 2.6 0.010", "O 5.2 -0.439", "O 5.2 -0.472", "O 7.8 -0.016", "O 7.8 -0.018"]}, "bonds_and_charges": {"about": "An ion's neighbours are the counter-ions within 1.27 times the mean of its three shortest bonds.", "in_a_domain": {"O": {"least_and_most_Bader_charge": [-1.35, -1.34]}, "Zr": {"ions_by_number_of_neighbours": {"7": 4}, "shortest_mean_longest_bond_Å": [2.062, 2.175, 2.284], "least_and_most_Bader_charge": [2.69, 2.69]}}, "within_2.9_Å_of_the_wall": {"O": {"least_and_most_Bader_charge": [-1.36, -1.34]}, "Zr": {"ions_by_number_of_neighbours": {"8": 4}, "shortest_mean_longest_bond_Å": [2.066, 2.253, 2.47], "least_and_most_Bader_charge": [2.69, 2.69]}}, "the_same_at_the_top_of_the_step": {"Zr": {"ions_by_number_of_neighbours": {"7": 6}, "shortest_mean_longest_bond_Å": [2.034, 2.193, 2.462], "least_and_most_Bader_charge": [2.69, 2.69]}, "O": {"least_and_most_Bader_charge": [-1.36, -1.33]}}}, "step": {"wall's_area_in_the_cell_Å2": 26.5, "images'_energies_meV": [0, 12, 31, 35, 23, 27, 35, 17, 0], "share_of_the_step's_dipole_by_formal_charges": [0.0, 0.12, 0.22, 0.29, 0.44, 0.62, 0.73, 0.86, 1.0], "furthest_move": "O, by 0.61 Å", "order": "The cell's 4 moving rows go one after another.", "field_that_would_tilt_every_image_below_the_start_to_first_order_MV_per_cm": 1.7}}, "in_r²SCAN": {"lattice_Å": {"a": 5.286, "b": 5.224, "c": 5.048}, "tensile_stress_GPa": {"a": 2.6, "b": 10.4, "c": 0.0}, "change_of_polarisation_as_the_wall_passes_by_Berry_phases_µC_per_cm2": 92.8}, "in_PBEsol": {"lattice_Å": {"a": 5.256, "b": 5.202, "c": 5.019}, "tensile_stress_GPa": {"a": 2.8, "b": 10.1, "c": 0.0}, "change_of_polarisation_as_the_wall_passes_by_Berry_phases_µC_per_cm2": 99.2}, "band_edges": {"about": "On the k-mesh, with the potentials lined up in the middles of the domains.", "r²SCAN+rVV10": {"gap_of_a_single_domain_eV": 4.307, "gap_of_the_cell_with_walls_eV": 4.269, "shifts_of_its_valence_and_conduction_edges_eV": [0.04, 0.01]}, "HSE06": {"gap_of_a_single_domain_eV": 5.439, "gap_of_the_cell_with_walls_eV": 5.404, "shifts_of_its_valence_and_conduction_edges_eV": [0.04, 0.01]}}, "structure_in_r²SCAN+rVV10": {"about": "The atoms within 5.5 Å of the plane where the domains were joined, in Å.", "cell": [[5.033, 0.0, 0.0], [0.0, 5.271, 0.0], [-0.059, 0.001, 57.453]], "atoms": ["O 1.354 1.087 -5.281", "O 3.870 1.548 -5.280", "O 1.279 3.698 -5.144", "O 3.795 4.209 -5.144", "Zr -0.015 2.622 -3.913", "Zr 2.502 0.014 -3.914", "O 1.259 1.618 -2.605", "O 3.775 1.017 -2.605", "O 1.258 4.280 -2.604", "O 3.775 3.626 -2.603", "Zr 0.013 0.013 -1.295", "Zr 2.530 2.621 -1.295", "O 1.162 1.087 0.072", "O 3.679 1.548 0.073", "O 1.237 3.697 -0.064", "O 3.754 4.209 -0.064", "Zr -0.075 2.743 1.259", "Zr 2.442 -0.108 1.259", "O 0.769 1.872 2.918", "O 3.285 0.762 2.918", "O 0.736 4.519 2.325", "O 3.252 3.387 2.325", "Zr -0.027 0.135 4.001", "Zr 2.490 2.499 4.001", "O 1.209 1.184 5.390", "O 3.726 1.450 5.390", "O 1.208 3.815 5.075", "O 3.724 4.090 5.075"]}, "run_times": ["r²SCAN+rVV10 relaxation of the unit cell in our DFT code, with starts or steps proposed by the learned potential PET-MAD, and its Berry phases, 2 runs (12 atoms): 42 to 62 s each on 8 vCPUs (AMD EPYC).", "r²SCAN+rVV10 relaxations and elastic bands of a clean wall in our DFT code, with starts or steps proposed by the learned potential PET-MAD and a rough term for long-range fields (132 atoms): 5,904 s on 16 vCPUs (Intel Xeon).", "r²SCAN+rVV10 single points in our DFT code, with a search for lower electronic states (132 atoms): 1,122 s on 16 vCPUs (Intel Xeon).", "LDA relaxation of the unit cell in our DFT code, with starts or steps proposed by the learned potential PET-MAD, and its Berry phases, 2 runs (12 atoms): 42 to 99 s each on 8 vCPUs (AMD EPYC, AMD EPYC 9755).", "LDA single points in our DFT code, with a search for lower electronic states (132 atoms): 178 s on 16 vCPUs (AMD EPYC).", "HSE06 relaxation of the unit cell in our DFT code, with starts or steps proposed by the learned potential PET-MAD, 2 runs (12 atoms): 51 to 73 s each on 8 vCPUs (AMD EPYC).", "HSE06 single points in our DFT code, with a search for lower electronic states (132 atoms): 6,832 s on 32 vCPUs (AMD EPYC 9755).", "r²SCAN relaxation of the unit cell in our DFT code, with starts or steps proposed by the learned potential PET-MAD, and its Berry phases, 2 runs (12 atoms): 49 to 106 s each on 8 vCPUs (AMD EPYC, Intel Xeon).", "r²SCAN relaxations and elastic bands of a clean wall in our DFT code, with starts or steps proposed by the learned potential PET-MAD and a rough term for long-range fields (132 atoms): 3,502 s on 16 vCPUs (AMD EPYC).", "r²SCAN single points in our DFT code, with a search for lower electronic states (132 atoms): 703 s on 16 vCPUs (AMD EPYC).", "PBEsol relaxation of the unit cell in our DFT code, with starts or steps proposed by the learned potential PET-MAD, and its Berry phases, 2 runs (12 atoms): 51 to 66 s each on 8 vCPUs (AMD EPYC).", "PBEsol relaxations and elastic bands of a clean wall in our DFT code, with starts or steps proposed by the learned potential PET-MAD and a rough term for long-range fields (132 atoms): 5,949 s on 16 vCPUs (Intel Xeon).", "PBEsol single points in our DFT code, with a search for lower electronic states (132 atoms): 213 s on 16 vCPUs (AMD EPYC)."]}